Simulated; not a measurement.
{"material": "In₀.₂₅Al₀.₇₅As₀.₂₅P₀.₇₅/ZnSe on GaAs(110)", "family": "junctions between semiconductors of different families", "design": {"substrate": "GaAs", "face": "110", "first": "In0.25Al0.75As0.25P0.75", "second": "ZnSe"}, "junction": "In₀.₂₅Al₀.₇₅As₀.₂₅P₀.₇₅/ZnSe on GaAs(110)", "substrate": "GaAs", "face": "110", "method": "VASP. Each layer is strained to the substrate's lattice and relaxed in r²SCAN+rVV10. Its band edges are HSE06's, plus the shift that spin–orbit coupling gives the valence edge in r²SCAN. A superlattice of the two, relaxed in r²SCAN, lines them up. An alloy's conduction edge is the centre of its lowest unfolded valley. Its valence edge comes from the centre of its cell's three top levels, split again by the standard three-band formula, with its parents' calculated splitting under this strain and the cell's own strength of spin–orbit coupling.", "check_against_measurements": {"summary": "Against 14 measured junctions between families, the barrier for holes missed by 0.38 eV on average and by up to 0.75. Ten have germanium or its tin alloy as one side, six of them from one laboratory, and all ten steps came out too large in size. Only two join a III–V to a II–VI, and both came out about 0.2 eV too small. The other two, with silicon and copper chloride, came out 0.6 eV too small, and silicon-rich layers were left out of these rules after that was seen. Ten were measured on (001), where the offset depends on the interface's make-up, and all were calculated on (110). Barriers for electrons missed by 0.34 on average, their changes were no better than predicting none, and the gaps weren't scored.", "properties": {"barrier for holes": {"bar": "missed, with values 0.38 eV off on average against a bar of 0.34, though its error in a change is 0.17 where predicting no change has 0.49", "least_change_taken_as_resolved": "0.65 eV"}}, "failed": {"barrier for electrons": "an error in a change of 0.34 eV, against a bar of 0.17 and 0.33 for predicting no change"}}, "limits": "The atoms are at rest and the interfaces abrupt. Each layer is taken as coherent and uniform, whether or not it could be grown so. This method's gaps are mostly too small, by up to about 0.3 eV in cubic III–V compounds, 0.5 in cubic II–VI ones and 0.9 in ZnO, so it can close a narrow gap that is really open. Real interfaces between families mix and dope each other, which is left out. Against the centre of the top levels in cells of 256 atoms, in r²SCAN without spin–orbit coupling, an alloy's valence edge was mostly within 0.04 eV, but up to 0.12 too low in alloys of very unlike anions, whose highest, partly localised level lay up to 0.18 above it. The small cell also mixes the valleys, so the conduction edge can lie 0.3 eV above the cell's lowest level, and is then uncertain by about 0.1.", "definition": "A barrier is the step in energy that a carrier meets in passing from the first layer into the second, as the mean of the superlattice's two interfaces. For electrons it is the second layer's conduction edge less the first's, and for holes the first layer's valence edge less the second's.", "barriers_eV": {"HSE06": {"electrons": -0.069, "holes": 0.42}, "HSE06 with spin–orbit coupling": {"electrons": -0.069, "holes": 0.332}}, "alignment_as_calculated": "of type II, with electrons in the second layer and holes in the first, whose edges lie 1.99 eV apart, though its smaller barrier is near enough to zero for the method's error to change the type", "first_layer": {"material": "In0.25Al0.75As0.25P0.75", "cell": "one special quasirandom structure of 32 atoms", "unstrained_a_by_Vegards_law_A": 5.619, "mean_strain_in_plane_percent": 0.57, "strain_along_growth_axis_percent": -0.57, "mean_tensile_stress_in_plane_GPa": 1.1, "mean_bond_lengths_A": {"Al–As": 2.449, "Al–P": 2.39, "In–As": 2.591, "In–P": 2.531}, "band_gap_eV": {"HSE06": 2.088, "HSE06 with spin–orbit coupling": 2.054}, "HSE06_valleys_above_conduction_edge_eV": {"X": [0.05, 0.05, 0.0], "Δ": [0.17, 0.17, 0.12], "L": [0.72, 0.71, 0.82, 0.82], "Γ": [0.74]}, "splitting_of_top_two_valence_bands_from_its_parents_under_this_strain_eV": 0.048, "small_cells_own_highest_level_above_the_valence_edge_eV": 0.09, "structure_before_relaxing": {"cell_A": [[7.992, 0.0, 0.0], [0.0, 11.302, 0.0], [0.0, 0.0, 7.919]], "symbols": ["In", "P", "In", "P", "In", "As", "Al", "As", "Al", "P", "In", "P", "Al", "P", "Al", "P", "Al", "As", "Al", "P", "Al", "P", "Al", "As", "Al", "P", "Al", "P", "Al", "P", "Al", "P"], "positions_A": [[0.0, 0.0, 0.99], [0.0, 1.413, 2.97], [1.998, 2.826, 2.97], [1.998, 4.238, 0.99], [0.0, 0.0, 4.95], [0.0, 1.413, 6.93], [1.998, 2.826, 6.93], [1.998, 4.238, 4.95], [0.0, 5.651, 0.99], [0.0, 7.064, 2.97], [1.998, 8.476, 2.97], [1.998, 9.889, 0.99], [0.0, 5.651, 4.95], [0.0, 7.064, 6.93], [1.998, 8.476, 6.93], [1.998, 9.889, 4.95], [3.996, 0.0, 0.99], [3.996, 1.413, 2.97], [5.994, 2.826, 2.97], [5.994, 4.238, 0.99], [3.996, 0.0, 4.95], [3.996, 1.413, 6.93], [5.994, 2.826, 6.93], [5.994, 4.238, 4.95], [3.996, 5.651, 0.99], [3.996, 7.064, 2.97], [5.994, 8.476, 2.97], [5.994, 9.889, 0.99], [3.996, 5.651, 4.95], [3.996, 7.064, 6.93], [5.994, 8.476, 6.93], [5.994, 9.889, 4.95]]}, "structure_after_relaxing": {"cell_A": [[7.992, 0.0, 0.0], [0.0, 11.302, 0.0], [0.0, 0.0, 7.901]], "symbols": ["In", "P", "In", "P", "In", "As", "Al", "As", "Al", "P", "In", "P", "Al", "P", "Al", "P", "Al", "As", "Al", "P", "Al", "P", "Al", "As", "Al", "P", "Al", "P", "Al", "P", "Al", "P"], "positions_A": [[-0.035, -0.069, 0.984], [-0.101, 1.482, 2.95], [2.001, 2.866, 2.926], [2.011, 4.381, 0.895], [-0.036, -0.045, 4.943], [0.005, 1.605, 6.929], [2.083, 2.886, 6.96], [2.009, 4.38, 5.032], [-0.029, 5.664, 0.95], [-0.099, 7.008, 2.946], [2.032, 8.42, 2.958], [2.093, 9.866, 0.886], [-0.036, 5.733, 4.97], [-0.011, 7.112, 6.927], [2.024, 8.427, 6.918], [2.091, 9.869, 5.04], [4.023, -0.063, 0.919], [4.095, 1.303, 2.955], [5.995, 2.865, 2.916], [5.98, 4.272, 0.976], [4.024, -0.05, 5.013], [4.012, 1.417, 6.93], [5.925, 2.868, 6.959], [5.981, 4.262, 4.948], [4.024, 5.658, 0.961], [4.097, 6.961, 2.946], [5.957, 8.418, 2.955], [5.89, 9.759, 0.975], [4.03, 5.727, 4.959], [4.008, 7.066, 6.927], [5.969, 8.421, 6.919], [5.892, 9.759, 4.95]]}}, "second_layer": {"material": "ZnSe", "cell": "four atoms", "unstrained_a_by_Vegards_law_A": 5.647, "mean_strain_in_plane_percent": 0.07, "strain_along_growth_axis_percent": -0.04, "mean_tensile_stress_in_plane_GPa": 0.1, "mean_bond_lengths_A": {"Zn–Se": 2.446}, "band_gap_eV": {"HSE06": 2.44, "HSE06 with spin–orbit coupling": 2.318}, "HSE06_valleys_above_conduction_edge_eV": {"Γ": [-0.0], "L": [1.22, 1.22, 1.23, 1.23], "X": [1.39, 1.39, 1.39], "Δ": [1.51, 1.51, 1.51]}, "r2SCAN_splitting_of_top_two_valence_bands_eV": 0.003, "structure_before_relaxing": {"cell_A": [[3.996, 0.0, 0.0], [0.0, 5.651, 0.0], [0.0, 0.0, 3.991]], "symbols": ["Zn", "Se", "Zn", "Se"], "positions_A": [[0.0, 0.0, 0.998], [0.0, 1.413, 2.994], [1.998, 2.826, 2.994], [1.998, 4.238, 0.998]]}, "structure_after_relaxing": {"cell_A": [[3.996, 0.0, 0.0], [0.0, 5.651, 0.0], [0.0, 0.0, 3.991]], "symbols": ["Zn", "Se", "Zn", "Se"], "positions_A": [[0.0, 0.0, 0.998], [0.0, 1.413, 2.994], [1.998, 2.826, 2.994], [1.998, 4.238, 0.998]]}}, "superlattice_before_relaxing": {"cell_A": [[7.992, 0.0, 0.0], [0.0, 11.302, 0.0], [0.0, 0.0, 31.768]], "symbols": ["In", "P", "In", "P", "In", "As", "Al", "As", "Al", "P", "In", "P", "Al", "P", "Al", "P", "Al", "As", "Al", "P", "Al", "P", "Al", "As", "Al", "P", "Al", "P", "Al", "P", "Al", "P", "In", "P", "In", "P", "In", "As", "Al", "As", "Al", "P", "In", "P", "Al", "P", "Al", "P", "Al", "As", "Al", "P", "Al", "P", "Al", "As", "Al", "P", "Al", "P", "Al", "P", "Al", "P", "Zn", "Se", "Zn", "Se", "Zn", "Se", "Zn", "Se", "Zn", "Se", "Zn", "Se", "Zn", "Se", "Zn", "Se", "Zn", "Se", "Zn", "Se", "Zn", "Se", "Zn", "Se", "Zn", "Se", "Zn", "Se", "Zn", "Se", "Zn", "Se", "Zn", "Se", "Zn", "Se", "Zn", "Se", "Zn", "Se", "Zn", "Se", "Zn", "Se", "Zn", "Se", "Zn", "Se", "Zn", "Se", "Zn", "Se", "Zn", "Se", "Zn", "Se", "Zn", "Se", "Zn", "Se", "Zn", "Se", "Zn", "Se"], "positions_A": [[7.956, 11.233, 0.984], [7.89, 1.482, 2.95], [2.001, 2.866, 2.926], [2.011, 4.381, 0.895], [7.955, 11.257, 4.943], [0.005, 1.605, 6.929], [2.083, 2.886, 6.96], [2.009, 4.38, 5.032], [7.962, 5.664, 0.95], [7.893, 7.008, 2.946], [2.032, 8.42, 2.958], [2.093, 9.866, 0.886], [7.956, 5.733, 4.97], [7.981, 7.112, 6.927], [2.024, 8.427, 6.918], [2.091, 9.869, 5.04], [4.023, 11.239, 0.919], [4.095, 1.303, 2.955], [5.995, 2.865, 2.916], [5.98, 4.272, 0.976], [4.024, 11.252, 5.013], [4.012, 1.417, 6.93], [5.925, 2.868, 6.959], [5.981, 4.262, 4.948], [4.024, 5.658, 0.961], [4.097, 6.961, 2.946], [5.957, 8.418, 2.955], [5.89, 9.759, 0.975], [4.03, 5.727, 4.959], [4.008, 7.066, 6.927], [5.969, 8.421, 6.919], [5.892, 9.759, 4.95], [7.956, 11.233, 8.885], [7.89, 1.482, 10.851], [2.001, 2.866, 10.827], [2.011, 4.381, 8.797], [7.955, 11.257, 12.844], [0.005, 1.605, 14.83], [2.083, 2.886, 14.861], [2.009, 4.38, 12.933], [7.962, 5.664, 8.851], [7.893, 7.008, 10.847], [2.032, 8.42, 10.859], [2.093, 9.866, 8.787], [7.956, 5.733, 12.871], [7.981, 7.112, 14.828], [2.024, 8.427, 14.819], [2.091, 9.869, 12.941], [4.023, 11.239, 8.821], [4.095, 1.303, 10.856], [5.995, 2.865, 10.817], [5.98, 4.272, 8.877], [4.024, 11.252, 12.914], [4.012, 1.417, 14.831], [5.925, 2.868, 14.861], [5.981, 4.262, 12.849], [4.024, 5.658, 8.863], [4.097, 6.961, 10.847], [5.957, 8.418, 10.856], [5.89, 9.759, 8.876], [4.03, 5.727, 12.86], [4.008, 7.066, 14.828], [5.969, 8.421, 14.82], [5.892, 9.759, 12.851], [0.0, 0.0, 16.8], [0.0, 1.413, 18.796], [1.998, 2.826, 18.796], [1.998, 4.238, 16.8], [0.0, 0.0, 20.792], [0.0, 1.413, 22.787], [1.998, 2.826, 22.787], [1.998, 4.238, 20.792], [0.0, 0.0, 24.783], [0.0, 1.413, 26.779], [1.998, 2.826, 26.779], [1.998, 4.238, 24.783], [0.0, 0.0, 28.774], [0.0, 1.413, 30.77], [1.998, 2.826, 30.77], [1.998, 4.238, 28.774], [0.0, 5.651, 16.8], [0.0, 7.064, 18.796], [1.998, 8.476, 18.796], [1.998, 9.889, 16.8], [0.0, 5.651, 20.792], [0.0, 7.064, 22.787], [1.998, 8.476, 22.787], [1.998, 9.889, 20.792], [0.0, 5.651, 24.783], [0.0, 7.064, 26.779], [1.998, 8.476, 26.779], [1.998, 9.889, 24.783], [0.0, 5.651, 28.774], [0.0, 7.064, 30.77], [1.998, 8.476, 30.77], [1.998, 9.889, 28.774], [3.996, 0.0, 16.8], [3.996, 1.413, 18.796], [5.994, 2.826, 18.796], [5.994, 4.238, 16.8], [3.996, 0.0, 20.792], [3.996, 1.413, 22.787], [5.994, 2.826, 22.787], [5.994, 4.238, 20.792], [3.996, 0.0, 24.783], [3.996, 1.413, 26.779], [5.994, 2.826, 26.779], [5.994, 4.238, 24.783], [3.996, 0.0, 28.774], [3.996, 1.413, 30.77], [5.994, 2.826, 30.77], [5.994, 4.238, 28.774], [3.996, 5.651, 16.8], [3.996, 7.064, 18.796], [5.994, 8.476, 18.796], [5.994, 9.889, 16.8], [3.996, 5.651, 20.792], [3.996, 7.064, 22.787], [5.994, 8.476, 22.787], [5.994, 9.889, 20.792], [3.996, 5.651, 24.783], [3.996, 7.064, 26.779], [5.994, 8.476, 26.779], [5.994, 9.889, 24.783], [3.996, 5.651, 28.774], [3.996, 7.064, 30.77], [5.994, 8.476, 30.77], [5.994, 9.889, 28.774]]}, "superlattice_after_relaxing": {"cell_A": [[7.992, 0.0, 0.0], [0.0, 11.302, 0.0], [0.0, 0.0, 31.768]], "symbols": ["In", "P", "In", "P", "In", "As", "Al", "As", "Al", "P", "In", "P", "Al", "P", "Al", "P", "Al", "As", "Al", "P", "Al", "P", "Al", "As", "Al", "P", "Al", "P", "Al", "P", "Al", "P", "In", "P", "In", "P", "In", "As", "Al", "As", "Al", "P", "In", "P", "Al", "P", "Al", "P", "Al", "As", "Al", "P", "Al", "P", "Al", "As", "Al", "P", "Al", "P", "Al", "P", "Al", "P", "Zn", "Se", "Zn", "Se", "Zn", "Se", "Zn", "Se", "Zn", "Se", "Zn", "Se", "Zn", "Se", "Zn", "Se", "Zn", "Se", "Zn", "Se", "Zn", "Se", "Zn", "Se", "Zn", "Se", "Zn", "Se", "Zn", "Se", "Zn", "Se", "Zn", "Se", "Zn", "Se", "Zn", "Se", "Zn", "Se", "Zn", "Se", "Zn", "Se", "Zn", "Se", "Zn", "Se", "Zn", "Se", "Zn", "Se", "Zn", "Se", "Zn", "Se", "Zn", "Se", "Zn", "Se", "Zn", "Se", "Zn", "Se"], "positions_A": [[7.948, 11.245, 0.995], [7.892, 1.536, 2.922], [2.004, 2.915, 2.931], [1.992, 4.404, 0.895], [7.953, 11.303, 4.928], [-0.002, 1.641, 6.929], [2.076, 2.926, 6.973], [2.004, 4.421, 5.047], [7.959, 5.639, 1.068], [7.891, 7.062, 2.983], [2.028, 8.474, 2.963], [2.084, 9.914, 0.893], [7.954, 5.776, 4.995], [7.978, 7.161, 6.939], [2.02, 8.476, 6.932], [2.088, 9.914, 5.053], [4.019, 11.225, 1.007], [4.095, 1.356, 2.982], [5.994, 2.912, 2.936], [5.992, 4.287, 1.002], [4.019, 11.296, 5.03], [4.006, 1.463, 6.938], [5.921, 2.911, 6.972], [5.978, 4.308, 4.967], [4.02, 5.616, 1.039], [4.09, 7.004, 2.956], [5.953, 8.464, 2.984], [5.888, 9.794, 1.02], [4.024, 5.771, 4.973], [4.004, 7.113, 6.936], [5.966, 8.468, 6.934], [5.887, 9.806, 4.971], [7.954, 11.282, 8.905], [7.89, 1.533, 10.878], [2.001, 2.917, 10.851], [2.007, 4.421, 8.81], [7.946, 11.32, 12.889], [-0.001, 1.543, 14.973], [2.055, 2.835, 14.822], [1.998, 4.424, 12.974], [7.961, 5.707, 8.849], [7.891, 7.051, 10.833], [2.031, 8.461, 10.874], [2.09, 9.911, 8.803], [7.954, 5.783, 12.851], [7.986, 7.169, 14.773], [2.011, 8.452, 14.768], [2.085, 9.937, 12.942], [4.018, 11.285, 8.823], [4.095, 1.357, 10.846], [5.995, 2.915, 10.822], [5.978, 4.318, 8.883], [4.023, 11.302, 12.893], [4.003, 1.461, 14.781], [5.943, 2.831, 14.81], [5.989, 4.303, 12.862], [4.019, 5.7, 8.866], [4.093, 6.992, 10.852], [5.952, 8.455, 10.85], [5.885, 9.808, 8.885], [4.029, 5.769, 12.874], [4.001, 7.143, 14.802], [5.979, 8.448, 14.75], [5.89, 9.817, 12.825], [0.008, -0.008, 16.788], [0.003, 1.358, 18.827], [2.007, 2.766, 18.796], [2.018, 4.24, 16.816], [0.002, -0.055, 20.808], [0.005, 1.366, 22.788], [2.008, 2.774, 22.777], [2.004, 4.188, 20.781], [0.001, -0.062, 24.765], [0.001, 1.357, 26.747], [2.003, 2.766, 26.761], [2.004, 4.189, 24.772], [0.006, -0.056, 28.736], [-0.002, 1.488, 30.636], [2.007, 2.926, 30.864], [2.005, 4.187, 28.745], [0.008, 5.727, 16.616], [0.004, 6.998, 18.749], [2.005, 8.406, 18.794], [2.015, 9.837, 16.788], [0.003, 5.601, 20.762], [0.005, 7.005, 22.772], [2.005, 8.417, 22.77], [2.002, 9.836, 20.776], [0.002, 5.601, 24.784], [0.0, 7.013, 26.79], [1.998, 8.429, 26.769], [2.002, 9.832, 24.766], [0.001, 5.587, 28.786], [-0.009, 7.026, 30.807], [2.017, 8.483, 30.845], [1.999, 9.823, 28.774], [3.991, 0.064, 16.648], [4.002, 1.348, 18.758], [5.995, 2.771, 18.777], [5.979, 4.251, 16.792], [4.004, -0.054, 20.768], [4.002, 1.354, 22.774], [5.995, 2.775, 22.777], [5.999, 4.183, 20.774], [4.002, -0.056, 24.78], [4.0, 1.35, 26.789], [5.994, 2.77, 26.78], [5.996, 4.185, 24.779], [3.994, -0.057, 28.797], [4.003, 1.393, 30.809], [5.986, 2.916, 30.886], [5.986, 4.189, 28.771], [3.994, 5.744, 16.662], [4.002, 7.006, 18.78], [5.998, 8.411, 18.771], [5.98, 9.851, 16.76], [4.004, 5.596, 20.775], [4.002, 7.005, 22.775], [5.998, 8.419, 22.771], [6.0, 9.83, 20.768], [4.002, 5.604, 24.781], [4.0, 7.026, 26.774], [5.999, 8.436, 26.792], [5.997, 9.828, 24.775], [3.995, 5.591, 28.748], [4.002, 6.992, 30.775], [5.973, 8.484, 30.88], [5.997, 9.83, 28.808]]}, "run_times": ["r²SCAN+rVV10 relaxation of a strained layer in VASP, 2 runs (4 to 32 atoms): 47 to 1,645 s each on 16 vCPUs (AMD EPYC).", "r²SCAN and HSE06 levels of a strained layer in VASP, 2 runs (4 to 32 atoms): 163 to 701 s each on 16 vCPUs (AMD EPYC).", "r²SCAN levels of a strained layer, without and with spin–orbit coupling, in VASP, 2 runs (4 to 32 atoms): 51 to 303 s each on 16 vCPUs (AMD EPYC).", "r²SCAN relaxation of the superlattice in VASP (128 atoms): 1,921 s on 60 vCPUs (AMD EPYC)."]}